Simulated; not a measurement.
{"material": "amorphous Si₀.₇Sn₀.₃O₂ on GaN", "family": "amorphous insulators on GaN and silicon carbide", "design": {"channel": "GaN", "host": "Si", "guest": "Sn", "share": 0.3, "nitrogen": 0}, "what": "band alignment of amorphous Si₀.₇Sn₀.₃O₂ on GaN(0001)", "method": "The line-up is the mean of 10 stacks in r²SCAN, and the insulator's edges are the median of 6 vibrating cells in dielectric-dependent PBE0. All were quenched with the learned potential PET-MAD. The channel's edges are HSE06's, with spin–orbit coupling. The code is our DFT code, but for the channel's lattice and spin–orbit shift and the permittivity, which are VASP's. The interfaces are abrupt, with no interlayer. A stack has a gap if r²SCAN gives it over 0.3 eV at its one k-point. The others are averaged in, and the barriers are unsound if they are the majority. The optical permittivity is from r²SCAN in VASP.", "check_against_measurements": {"summary": "Barriers for holes were compared with 18 photoemission values from three groups, mostly of simple oxides on GaN. A change of insulator within one group's values was 0.63 eV off, against 1.03 eV for predicting no change, but among the metal oxides alone it was hardly better than predicting no change. Barriers for electrons failed the same check (1.6 eV off, no better than no change), and oxynitrides, the interface's own dipole and the other properties are unchecked.", "properties": {"barrier for holes": {"bar": "missed, with an error in a change of 0.63 eV, where 0.5 was allowed and predicting no change gives 1.03", "least_change_taken_as_resolved": "0.65 eV"}}, "failed": {"barrier for electrons": "an error in a change of 1.63 eV, against a bar of 0.50 and 1.60 for predicting no change"}}, "known_limit": "Against 12 measured cases on GaN and SiC, ten of this method's conduction edges were within about 0.8 eV, as often high as low. MgO's was about 3 eV too low, and that of an oxide of Al and Ti 1.5 eV too high. So a change in the barrier for electrons between insulators was no better than predicting none.", "caveats": ["By our own rule, a cell is partly crystallised if its cations' strongest Bragg peak is over half a perfect crystal's. Glassy ones have 0.15 to 0.4 of it, and some lie between.", "The hybrid's gaps of these glasses can miss those of real films by about 2 eV either way. Silica's is 9.9 eV against a measured 8.9 (Afanas'ev and Stesmans, 2000), and MgO's barriers on GaN are 2.3 eV for holes and 0.1 for electrons, against a measured 1.2 and 2.8 (Supardan and colleagues, 2019)."], "against_photoemission": "This very pair wasn't compared. In the check's SiO₂ on GaN, the barrier for holes is within 0.1 eV of the median of 2 series of measurements (whose values span 1.2 eV). This design may miss by another amount.", "percent_of_stacks_with_a_gap": 50.0, "channel_gap_ev": 3.154, "values": {"electron_barrier_ev": 1.049, "hole_barrier_ev": 2.644, "insulator_gap_ev": 6.847, "density_g_cm3": 3.022, "optical_permittivity": 2.376}, "standard_errors_of_sampling": {"electron_barrier_ev": 0.148, "hole_barrier_ev": 0.139, "insulator_gap_ev": 0.208, "density_g_cm3": 0.06, "optical_permittivity": 0.033}, "partly_crystallised_but_counted_with_the_rest": {"stacks": "0 of 10", "cells_of_the_glass": "0 of 6"}, "definitions": "The barrier for holes is the channel's valence edge less the insulator's, and that for electrons is the insulator's conduction edge less the channel's. By our own rule, the glass's valence edge passes over one filled level for every 20 anions, which in oxides usually puts it 0.2 to 0.7 eV under the highest, and with nitrogen can put it further. Its conduction edge passes over up to as many empty levels that are spread over fewer than ten atoms.", "run_times": ["r²SCAN and HSE06 on the channel's crystal in our DFT code (4 atoms): 11 s on 16 vCPUs (Intel Xeon).", "melt, quench and vibrations of the glass with PET-MAD, 6 runs (111 atoms): 986 to 2,793 s each on 4 vCPUs (AMD EPYC, Intel Xeon).", "r²SCAN relaxation of the glass in our DFT code, 6 runs (111 atoms): 178 to 680 s each on 16 vCPUs (AMD EPYC, Intel Xeon).", "levels of the glass in our DFT code, once with HSE06 and twice with dielectric-dependent PBE0, 6 runs (111 atoms): 250 to 629 s each on 16 vCPUs (AMD EPYC, Intel Xeon).", "melt and quench of the insulator on the channel with PET-MAD, 10 runs (297 atoms): 581 to 1,803 s each on 16 vCPUs (AMD EPYC, Intel Xeon).", "r²SCAN relaxation of the stack in our DFT code, 10 runs (387 atoms): 450 to 1,264 s each on 16 vCPUs (AMD EPYC, Intel Xeon)."]}